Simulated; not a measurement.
{"material": "amorphous As₁₂S₄₈Se₄₀", "family": "infrared chalcogenide glasses", "design": {"base": "S", "second": "As", "second_percent": 12, "third": "Se", "third_percent": 40, "fourth": null, "fourth_percent": 0}, "nominal_atomic_percent": {"As": 12.0, "S": 48.0, "Se": 40.0}, "method": "A learned potential (a NEP) cooled 6 melts of about 100 atoms (starting temperature 1200 K) at 0.7 K/ps, under 0.3 GPa, and another, PET-MAD, annealed them. r²SCAN+rVV10 then relaxed each glass's atoms and volume at 0 K. The melts were cooled under a load, which was chosen to bring six trial glasses near their measured densities. So fast a quench leaves more disorder than a real glass has, and the composition may really crystallise or unmix. VASP then calculated the cells in r²SCAN+rVV10 at one k-point, without spin. A cell counts as relaxed if no force is over 0.15 eV/Å. A learned potential proposes how the ions follow a strain or a field, and directions in which it slides are pinned. That can leave one cell's modulus a fifth too high. The moduli are Voigt's averages, an upper bound. Neighbours are counted within 0.4 Å of the sum of their covalent radii but not across four-membered rings, and their means are over the atoms. The mean bond length averages each kind of bond's median. The formation energy is from the elements' crystals and molecules, whose runs had their own cutoff and k-meshes, with no correction. The electrons' responses are plain r²SCAN's. The spectrum is of independent electrons on a finer mesh, with the empty bands raised by HSE06's shift. Tauc's line is fitted where α is 100,000 to 400,000 per cm. The index is at 1550 nm, from that spectrum alone. The index leaves out the defects' absorption, below the Tauc gap or under 0.25 eV in r²SCAN. A nearly gapless cell's index can be a fifth from the others'.", "check_against_measurements": {"summary": "Against measurements on chalcogenide films and glasses, this method's mean error, and its root-mean-square error in a change, were: density 3% low and 4% (32 cases, and 1 with no value); Young's modulus 14% low and 20% (32 cases); index 7% high and 11% (18 cases); dielectric constant κ 4% high and 24% (8 cases, and 2 with no value); Tauc gap 22% low and 29% (27 cases). Over amorphous materials of all sorts, they were 1% high and 2% for 50 bond lengths, and 1% high and 13% for 53 coordination numbers. Between like materials the Tauc gap did no better than predicting no change. There were too few cases to judge dielectric constant κ. No formation energy or thermal conductivity was compared.", "properties": {"density": {"bar": "met", "least_change_taken_as_resolved": "10%"}, "Young's modulus": {"bar": "missed, with an error in a change of 20%, against a bar of 13% and 44% for predicting no change", "least_change_taken_as_resolved": "22%"}, "refractive index": {"bar": "missed, with an error in a change of 11%, against a bar of 3.5% and 22% for predicting no change", "least_change_taken_as_resolved": "13%"}, "mean bond length": {"bar": "missed, with an error in a change of 2.7% among films, against a bar of 2% and 22% for predicting no change", "least_change_taken_as_resolved": "4%"}, "mean coordination number": {"bar": "missed, with an error in a change of 13% (15% among films), against a bar of 10% and 69% for predicting no change", "least_change_taken_as_resolved": "17%"}}, "failed": {"Tauc gap, between like materials": "an error in a change of 29%, against a bar of 9% and 24% for predicting no change"}}, "remarks": ["Tauc's line is fitted to the cells' mean r²SCAN spectrum of independent electrons, raised by that much, where α is 100,000 to 400,000 cm⁻¹."], "density_g_per_cm3": {"mean": 3.238, "standard_error": 0.013, "cells": 6}, "youngs_modulus_gpa": {"mean": 10.682, "standard_error": 0.736, "cells": 5}, "refractive_index": {"mean": 2.452, "standard_error": 0.034, "cells": 4}, "static_dielectric_constant": {"mean": 7.171, "standard_error": 0.236, "cells": 3}, "tauc_gap_ev": {"mean": 1.643, "standard_error": 0.016, "cells": 4}, "mean_coordination": {"mean": 2.123, "standard_error": 0.003, "cells": 6}, "mean_bond_length_angstrom": {"mean": 2.25, "standard_error": 0.002, "cells": 6}, "formation_energy_ev_per_atom": {"mean": 0.069, "standard_error": 0.004, "cells": 6}, "reuss_lower_bound_on_youngs_modulus_gpa": 8.888, "neighbours": {"As": {"S": {"number": 1.917, "median_distance_angstrom": 2.286}, "Se": {"number": 1.125, "median_distance_angstrom": 2.429}}, "S": {"As": {"number": 0.479, "median_distance_angstrom": 2.286}, "S": {"number": 0.736, "median_distance_angstrom": 2.043}, "Se": {"number": 0.771, "median_distance_angstrom": 2.218}}, "Se": {"As": {"number": 0.338, "median_distance_angstrom": 2.429}, "S": {"number": 0.925, "median_distance_angstrom": 2.218}, "Se": {"number": 0.75, "median_distance_angstrom": 2.353}}}, "spectrum": {"note": "Near and below the gap it includes the defect states that so fast a quench leaves.", "photon_energy_ev": [0.6, 1.1, 1.6, 2.1, 2.6, 3.1, 3.6, 4.1, 4.6], "epsilon_2": [0.0, 0.486, 0.508, 0.903, 2.816, 4.736, 5.844, 6.479, 6.713]}, "notes_on_the_results": {"remarks": ["Cell 4 gave no response to a field. Its gap in r²SCAN is under 0.25 eV, which is too narrow for a finite field.", "Cell 4 gave no elastic constants. The learned potential, which proposes the ions' moves, kept sliding into other minima.", "HSE06's highest filled and lowest empty levels at Γ, which may be a defect's, lie 1.98, 2.00, 1.44, 0.22 eV apart in the cells. It puts the six levels on each side of the gap 0.59 eV further apart, on average, than r²SCAN does.", "The cells' own indices are 2.418, 2.398, 2.439, 2.548, and those cells' mean density is 3.238 g/cm³."]}, "run_times": ["melt and quench on a learned NEP in LAMMPS, and an anneal on PET-MAD-S 1.6, 6 runs (100 atoms): 1,093 to 1,152 s each on 4 vCPUs (AMD EPYC).", "r²SCAN+rVV10 relaxation in VASP, 6 runs (100 atoms): 1,125 to 2,802 s each on 16 vCPUs (AMD EPYC).", "r²SCAN response to a field in VASP, 3 runs (100 atoms): 1,709 to 2,808 s each on 16 vCPUs (AMD EPYC, Intel Xeon).", "r²SCAN+rVV10 force constants in VASP, 3 runs (100 atoms): 489 to 951 s each on 16 vCPUs (AMD EPYC).", "r²SCAN+rVV10 elastic constants in VASP, 5 runs (100 atoms): 700 to 2,187 s each on 16 vCPUs (AMD EPYC).", "HSE06 levels in VASP, 4 runs (100 atoms): 150 to 270 s each on 16 vCPUs (AMD EPYC).", "r²SCAN optical spectrum in VASP, 4 runs (100 atoms): 435 to 982 s each on 16 vCPUs (AMD EPYC).", "r²SCAN response to a field in VASP, with no result: 154 s on 16 vCPUs (AMD EPYC).", "r²SCAN+rVV10 elastic constants in VASP, with no result: 442 s on 16 vCPUs (AMD EPYC)."]}